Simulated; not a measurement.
{"formula": "SrO", "space_group": "Fm-3m", "property": "relaxed structure and ground state", "method": {"name": "BLYP", "program": "dft", "in_general": "The crystal is relaxed with density functional theory in a plane-wave PAW code, using BLYP, a GGA functional, with spin. DFT starts from a learned potential's guess (PET-MAD or PET-OMat) where that lies near the starting structure, and from the starting structure too where the guess goes far. A few collinear magnetic orders are tried wherever a moment survives, and the relaxation keeps the starting symmetry unless such an order lowers it. All this is at 0 K, for perfectly ordered crystals, without zero-point energy, spin–orbit coupling, a Hubbard U or long-range dispersion forces."}, "structure": {"cell": {"a": 5.248}, "sites": [["Sr", "4a", 0, 0, 0], ["O", "4b", 0.5, 0.5, 0.5]], "relaxed_in": "BLYP", "starting_structure": "a measured one from the Crystallography Open Database", "before_relaxation": {"space_group": "Fm-3m", "cell": {"a": 5.143}, "sites": [["Sr", "4a", 0, 0, 0], ["O", "4b", 0.5, 0.5, 0.5]]}}, "values": {"volume_Å3_per_atom": 18.07, "density_g_per_cm3": 4.76, "formation_energy_eV_per_atom": -2.893, "band_gap_eV": 3.47, "least_direct_gap_eV": 3.58, "magnetic_order": "none"}, "measured": ["Measured at 298 K: a = 5.161 Å (Verbraeken et al., Journal of Materials Chemistry, 2009; COD 7200689). The relaxed volume is 5.1% larger.", "The calculation began from the structure of COD 7102430 (Hayward, Chemical Communications, 2004, doi:10.1039/b312792c)."], "notes_on_the_results": {"notes": ["Relaxed SrO: space group Fm-3m, 2 atoms in the primitive cell, 18.07 Å³ per atom, 4.76 g/cm³", "Neighbours: Sr has 6 O at 2.62 Å [SrO₆ octahedron]. O has 6 Sr at 2.62 Å. The shortest Sr–Sr distance is 3.71 Å.", "Formation energy: −2.893 eV per atom, from fcc Sr (space group Fm-3m) and O₂ molecules.", "Magnetism: no moments survive from a start with parallel spins.", "Band gap (BLYP): 3.47 eV, indirect, from Γ to X. The least direct gap is 3.58 eV, at X."]}, "run_times": {"this_calculation": ["BLYP single point, 2 runs (2 atoms): 1 s (7×7×7 k-mesh, spin-polarised) and 1 s (1,024 k-points) on 4 vCPUs (Intel Xeon).", "BLYP relaxation (2 atoms, 7×7×7 k-mesh, 7 steps): 2 s on 4 vCPUs (Intel Xeon).", "BLYP single point with band energies, 3 runs (2 atoms, 6×6×6 k-mesh): from 1 s (bands at 68 k-points) to 1 s (bands at 6 k-points) on 4 vCPUs (Intel Xeon), summing to 3 s.", "Together these used 28 vCPU-seconds."]}}